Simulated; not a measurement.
{"formula": "TaMo2O8", "space_group": "Cm", "property": "shifts of the vibrations at Γ with pressure", "method": {"name": "harmonic modes at Γ, from force constants by displacements in r²SCAN+U, in cells with 2% less and more volume, with the shape and atoms relaxed, in the same magnetic order", "program": "The DFT code, with our own scripts for the modes and their slopes", "known_error": "We haven't tested a magnet's slopes against measurement, but in 14 insulators without moments, half of 62 measured slopes, all under 10 cm⁻¹ per GPa, were met within 0.4."}, "notes": ["A Grüneisen parameter is −d ln ν/d ln V, and a slope is that times the frequency over the bulk modulus, both at zero pressure and 0 K.", "Under 50 cm⁻¹ neither a Grüneisen parameter nor a slope counts as a value, since a small error in the forces can change them much.", "In our tests, two codes' Grüneisen parameters differed by up to 0.15 for lines above 170 cm⁻¹, and mostly by up to 0.4 for those from 90 to 150, and none under 90 was compared. For a line near 90 cm⁻¹ that pressure softens fast, they were −5.9 and −4.4.", "Polar modes are taken at their transverse frequencies.", "The cell's angles change too, so the axes' changes needn't add up to the volume's.", "The values leave out spin–orbit coupling.", "The remaining notes are on the crystal's structure and ground state.", "The gap in r²SCAN+U may be too narrow, but a U on Mo or W can also open a gap in a crystal that is really a metal.", "r²SCAN+U can choose the wrong magnetic order, or give one to a crystal that really has none.", "A U can give moments to a compound with one d electron that really has none, as it does the metal SrVO₃, and VO₂, whose ions really pair."], "values": {"highest_mode_slope_cm-1_per_GPa": 3.7, "highest_mode_gruneisen_parameter": 0.05, "least_gruneisen_parameter_of_modes_from_50_cm-1": null, "modes": [{"frequency_cm-1": 26, "symmetry": "A″", "allowed_in": "Raman and infrared", "gruneisen_parameter": null, "slope_cm-1_per_GPa": null, "kinetic_energy_and_motion": "O 84%, Mo 16%"}, {"frequency_cm-1": 81, "symmetry": "A′", "allowed_in": "Raman and infrared", "gruneisen_parameter": null, "slope_cm-1_per_GPa": null, "kinetic_energy_and_motion": "O 63%, Mo 31%"}, {"frequency_cm-1": 103, "symmetry": "A″", "allowed_in": "Raman and infrared", "gruneisen_parameter": 4.5, "slope_cm-1_per_GPa": 31.3, "kinetic_energy_and_motion": "O 91%"}, {"frequency_cm-1": 125, "symmetry": "A′", "allowed_in": "Raman and infrared", "gruneisen_parameter": null, "slope_cm-1_per_GPa": null, "kinetic_energy_and_motion": "O 83%, Mo 16%"}, {"frequency_cm-1": 130, "symmetry": "A″", "allowed_in": "Raman and infrared", "gruneisen_parameter": 0.2, "slope_cm-1_per_GPa": 1.6, "kinetic_energy_and_motion": "O 83%"}, {"frequency_cm-1": 170, "symmetry": "A″", "allowed_in": "Raman and infrared", "gruneisen_parameter": -0.24, "slope_cm-1_per_GPa": -2.7, "kinetic_energy_and_motion": "O 85%"}, {"frequency_cm-1": 194, "symmetry": "A″", "allowed_in": "Raman and infrared", "gruneisen_parameter": 0.25, "slope_cm-1_per_GPa": 3.3, "kinetic_energy_and_motion": "O 78%, Ta 20%"}, {"frequency_cm-1": 195, "symmetry": "A′", "allowed_in": "Raman and infrared", "gruneisen_parameter": -0.55, "slope_cm-1_per_GPa": -7.1, "kinetic_energy_and_motion": "Mo 54%, O 25%, Ta 20%"}, {"frequency_cm-1": 213, "symmetry": "A″", "allowed_in": "Raman and infrared", "gruneisen_parameter": 0.15, "slope_cm-1_per_GPa": 2.1, "kinetic_energy_and_motion": "O 82%"}, {"frequency_cm-1": 216, "symmetry": "A′", "allowed_in": "Raman and infrared", "gruneisen_parameter": 0.14, "slope_cm-1_per_GPa": 2.0, "kinetic_energy_and_motion": "O 38%, Mo 35%, Ta 26%"}, {"frequency_cm-1": 226, "symmetry": "A′", "allowed_in": "Raman and infrared", "gruneisen_parameter": -0.85, "slope_cm-1_per_GPa": -12.7, "kinetic_energy_and_motion": "O 46%, Ta 32%, Mo 22%"}, {"frequency_cm-1": 271, "symmetry": "A′", "allowed_in": "Raman and infrared", "gruneisen_parameter": 0.07, "slope_cm-1_per_GPa": 1.3, "kinetic_energy_and_motion": "Mo 58%, O 30%"}, {"frequency_cm-1": 285, "symmetry": "A′", "allowed_in": "Raman and infrared", "gruneisen_parameter": 0.03, "slope_cm-1_per_GPa": 0.6, "kinetic_energy_and_motion": "O 79%"}, {"frequency_cm-1": 314, "symmetry": "A″", "allowed_in": "Raman and infrared", "gruneisen_parameter": -0.17, "slope_cm-1_per_GPa": -3.5, "kinetic_energy_and_motion": "O 74%, Mo 19%"}, {"frequency_cm-1": 316, "symmetry": "A′", "allowed_in": "Raman and infrared", "gruneisen_parameter": -0.05, "slope_cm-1_per_GPa": -1.0, "kinetic_energy_and_motion": "O 79%"}, {"frequency_cm-1": 330, "symmetry": "A″", "allowed_in": "Raman and infrared", "gruneisen_parameter": 0.08, "slope_cm-1_per_GPa": 1.6, "kinetic_energy_and_motion": "O 77%, Mo 21%"}, {"frequency_cm-1": 347, "symmetry": "A′", "allowed_in": "Raman and infrared", "gruneisen_parameter": 0.56, "slope_cm-1_per_GPa": 13.0, "kinetic_energy_and_motion": "O 81%"}, {"frequency_cm-1": 353, "symmetry": "A″", "allowed_in": "Raman and infrared", "gruneisen_parameter": -0.18, "slope_cm-1_per_GPa": -4.2, "kinetic_energy_and_motion": "O 71%, Mo 26%"}, {"frequency_cm-1": 357, "symmetry": "A′", "allowed_in": "Raman and infrared", "gruneisen_parameter": 0.05, "slope_cm-1_per_GPa": 1.1, "kinetic_energy_and_motion": "O 97%"}, {"frequency_cm-1": 374, "symmetry": "A′", "allowed_in": "Raman and infrared", "gruneisen_parameter": 0.38, "slope_cm-1_per_GPa": 9.5, "kinetic_energy_and_motion": "O 94%"}, {"frequency_cm-1": 388, "symmetry": "A″", "allowed_in": "Raman and infrared", "gruneisen_parameter": 0.36, "slope_cm-1_per_GPa": 9.3, "kinetic_energy_and_motion": "O 73%, Mo 24%"}, {"frequency_cm-1": 420, "symmetry": "A′", "allowed_in": "Raman and infrared", "gruneisen_parameter": 0.23, "slope_cm-1_per_GPa": 6.5, "kinetic_energy_and_motion": "O 95%"}, {"frequency_cm-1": 659, "symmetry": "A″", "allowed_in": "Raman and infrared", "gruneisen_parameter": 0.15, "slope_cm-1_per_GPa": 6.6, "kinetic_energy_and_motion": "O 94%; stretches Mo–O"}, {"frequency_cm-1": 718, "symmetry": "A′", "allowed_in": "Raman and infrared", "gruneisen_parameter": 0.26, "slope_cm-1_per_GPa": 12.4, "kinetic_energy_and_motion": "O 95%; stretches Mo–O"}, {"frequency_cm-1": 796, "symmetry": "A′", "allowed_in": "Raman and infrared", "gruneisen_parameter": 0.08, "slope_cm-1_per_GPa": 4.3, "kinetic_energy_and_motion": "O 81%, Mo 18%; stretches Mo–O"}, {"frequency_cm-1": 803, "symmetry": "A″", "allowed_in": "Raman and infrared", "gruneisen_parameter": 0.13, "slope_cm-1_per_GPa": 6.9, "kinetic_energy_and_motion": "O 81%, Mo 18%; stretches Mo–O"}, {"frequency_cm-1": 810, "symmetry": "A′", "allowed_in": "Raman and infrared", "gruneisen_parameter": -0.01, "slope_cm-1_per_GPa": -0.3, "kinetic_energy_and_motion": "O 82%, Mo 18%; stretches Mo–O"}, {"frequency_cm-1": 910, "symmetry": "A′", "allowed_in": "Raman and infrared", "gruneisen_parameter": -0.04, "slope_cm-1_per_GPa": -2.2, "kinetic_energy_and_motion": "O 92%; stretches Mo–O"}, {"frequency_cm-1": 991, "symmetry": "A′", "allowed_in": "Raman and infrared", "gruneisen_parameter": -0.02, "slope_cm-1_per_GPa": -1.6, "kinetic_energy_and_motion": "O 90%; stretches Mo–O"}, {"frequency_cm-1": 1028, "symmetry": "A′", "allowed_in": "Raman and infrared", "gruneisen_parameter": 0.05, "slope_cm-1_per_GPa": 3.7, "kinetic_energy_and_motion": "O 98%; stretches Mo–O"}], "bulk_modulus_GPa": 15, "percent_change_of_axes_for_1_percent_of_volume": {"a": 0.08, "b": -0.01, "c": 0.98}}, "structure": {"cell": {"a": 9.423, "b": 5.896, "c": 6.397, "beta": 96.24}, "sites": [["Ta", "2a", 0, 0, 0], ["Mo", "2a", 0.3617, 0, 0.3067], ["Mo", "2a", 0.6281, 0, 0.7107], ["O", "2a", 0.175, 0, 0.2404], ["O", "2a", 0.4055, 0, 0.5822], ["O", "2a", 0.6746, 0, 0.463], ["O", "2a", 0.8196, 0, 0.8572], ["O", "4b", 0.0837, 0.2287, 0.8494], ["O", "4b", 0.4309, 0.2476, 0.1986]], "relaxed_in": "r²SCAN+U (U = 2.7 eV on Mo)", "starting_structure": "a calculated one from the Alexandria database"}, "ground_state": {"method": "r²SCAN+U", "program": "dft", "energy_above_hull_meV_per_atom": 44, "magnetic_order": "antiferromagnetic"}, "notes_on_the_results": {"notes": ["The lines at 26, 81 and 125 cm⁻¹ move too unevenly on the two sides to have a single slope. Squeezing and stretching give Grüneisen parameters of −5.77 and −13.78 at 26 cm⁻¹; 5.71 and 1.37 at 81 cm⁻¹; 1.83 and −1.22 at 125 cm⁻¹. Any other figure for such a line is the mean of the two sides', and counts as no value.", "A separate calculation of its harmonic spectrum, by frozen waves, found no imaginary mode at its own wavevectors."]}, "run_times": {"this_property": ["r²SCAN+U relaxation in a fixed cell, 9 runs (22 atoms, 120 k-points, spin-polarised): from 50 s (6 steps) to 2.0 min (8 steps) on 16 vCPUs (AMD EPYC), summing to 11 min.", "r²SCAN+U finite-difference Γ-point phonons with their ground state, 3 runs (22 atoms, 48 k-points, spin-polarised): 7.0 to 17 min each on 16 vCPUs (AMD EPYC), summing to 32 min.", "Together these used 12 vCPU-hours."]}}